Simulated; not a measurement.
{"formula": "Sc3AsO7", "space_group": "C222_1", "property": "Pockels effect", "method": {"name": "r²SCAN perturbation theory for χ⁽²⁾, the Raman tensors, the Born charges and the vibrations at Γ, in a clamped cell at 0 K and at low optical frequency", "program": "The DFT code, with our own scripts for combining those by Veithen, Gonze and Ghosez's formula", "known_error": "In our tests on ten bulk crystals with gaps over 1.5 eV in r²SCAN, a main entry was typically 16% from the measured one and 0.6 to 1.3 times it, but three or four times off against films of AlN and GaN, and other entries were rougher."}, "notes": ["r is in Voigt's notation, with x, y and z along a, b and c. Symmetry gives the entries that aren't listed, and all change sign in the inverted crystal.", "Each largest value is over all polarisations of the light and directions of the field. The field's sense, which isn't given, is the one that makes r positive, and its parts' signs follow that.", "A field E changes the refractive index n by −n³rE/2.", "The remaining notes are on the crystal's structure and ground state.", "The gap in r²SCAN is typically 20 to 30% too narrow, by our tests."], "values": {"largest_r_pm_per_V": 1.47, "largest_n3r_pm_per_V": 13.9, "largest_n3r_over_the_permittivity_along_the_field_pm_per_V": 0.61, "of_the_largest_r": {"light_polarised": "at θ = 90° from z and φ = 45° from x", "field": "along c", "electrons_part_pm_per_V": 0.01, "ions_part_pm_per_V": 1.46, "clamped_permittivity_along_the_field": 22.7, "vibrations_that_give_most": [{"frequency_cm-1": 111, "part_pm_per_V": 1.67, "kinetic_energy": "79% on Sc and 17% on O"}, {"frequency_cm-1": 334, "part_pm_per_V": -0.46, "kinetic_energy": "83% on O"}]}, "r_pm_per_V": {"r63": -1.47, "r52": -0.09, "r41": 0.04}, "electrons_parts_pm_per_V": {"r63": -0.01, "r52": -0.01, "r41": -0.01}, "ions_parts_pm_per_V": {"r63": -1.46, "r52": -0.09, "r41": 0.05}, "refractive_indices_for_light_polarised": {"along a": 2.107, "along b": 2.117, "along c": 2.11}}, "structure": {"cell": {"a": 6.989, "b": 9.729, "c": 6.885}, "sites": [["Sc", "4a", 0.0318, 0, 0], ["Sc", "8c", 0.2326, 0.268, 0.7546], ["As", "4a", 0.5018, 0, 0], ["O", "4b", 0, 0.1285, 0.25], ["O", "4b", 0, 0.5646, 0.25], ["O", "4b", 0, 0.8576, 0.25], ["O", "8c", 0.1806, 0.3718, 0.0362], ["O", "8c", 0.1964, 0.3775, 0.4708]], "relaxed_in": "r²SCAN", "starting_structure": "a calculated one from the Alexandria database"}, "ground_state": {"method": "r²SCAN", "program": "dft", "energy_above_hull_meV_per_atom": 18, "magnetic_order": "none"}, "notes_on_the_results": {"notes": ["The electrons' response keeps r²SCAN's own gap, which is about 3.9 eV on its k-mesh, though a mesh can miss the band edges. The cell is clamped, as above its acoustic resonances, so the part that a piezoelectric strain adds is left out.", "The product n³r is largest for about the same light and field as r.", "The ratio of n³r to the clamped permittivity along the field is largest for about the same light and field as r."]}, "run_times": {"this_property": ["r²SCAN DFPT Raman tensors and χ⁽²⁾ with their ground state (22 atoms, 3×3×3 k-mesh, 100-point k-mesh for the density and further k-points of its own for the field's response): 4.2 min on 16 vCPUs (Intel Xeon).", "r²SCAN DFPT Γ-point phonons, permittivity and Born charges with their ground state (22 atoms, 48 k-points, further k-points of its own for the field's response): 60 s on 16 vCPUs (AMD EPYC).", "Together these used 84 vCPU-minutes."]}}